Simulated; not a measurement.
{"formula": "MnTcO4Cl", "space_group": "C2/m", "property": "altermagnetism and spin splitting", "method": {"name": "r²SCAN+U (U = 1.7 eV on Mn)", "program": "dft", "known_error": "Its classing of a given order agreed with a second analysis for all 137 antiferromagnets in our tests, so it is as sure as the calculated order and structure."}, "notes": ["These values belong to the calculated collinear order, which may well not be the real one, and another order would have others.", "The remaining notes are on the crystal's structure and ground state.", "In our tests on oxides of divalent Mn or Ni, the gap in r²SCAN with a U was mostly too narrow, by up to 1.8 eV.", "r²SCAN+U can choose the wrong magnetic order, or give one to a crystal that really has none."], "values": {"is_altermagnet": false, "largest_spin_moment_within_a_sphere_μB": 4.2}, "structure": {"cell": {"a": 9.04, "b": 7.058, "c": 9.41, "beta": 120.01}, "sites": [["Mn", "4i", 0.1633, 0, 0.2033], ["Tc", "4i", 0.3623, 0, 0.6657], ["O", "4i", 0.2105, 0, 0.4607], ["O", "4i", 0.4389, 0, 0.3163], ["O", "8j", 0.1631, 0.3025, 0.243], ["Cl", "4i", 0.1482, 0, 0.9361]], "relaxed_in": "r²SCAN+U (U = 1.7 eV on Mn)", "starting_structure": "a calculated one from the Alexandria database"}, "ground_state": {"method": "r²SCAN+U", "program": "dft", "energy_above_hull_meV_per_atom": 9, "magnetic_order": "antiferromagnetic"}, "notes_on_the_results": {"notes": ["In the calculated order, spins are opposed in all of the Mn–Mn pairs at 3.47 Å. The real crystal's pattern can be another.", "It isn't an altermagnet, since a translation takes one spin's atoms to the other's, which makes the two spins' bands the same at every k-point. None of the orders that were searched is one."]}}